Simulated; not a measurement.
{"formula": "Mg3Al2Si3O12", "space_group": "Ia-3d", "property": "relaxed structure and ground state", "method": {"name": "AM05", "program": "VASP 6.6.1", "in_general": "The crystal is relaxed with density functional theory in VASP, a plane-wave PAW code, using AM05, a GGA functional, with spin. DFT starts from a learned potential's guess (PET-MAD or PET-OMat) where that lies near the starting structure, and from the starting structure too where the guess goes far. A few collinear magnetic orders are tried wherever a moment survives, and the relaxation keeps the starting symmetry unless such an order lowers it. All this is at 0 K, for perfectly ordered crystals, without zero-point energy, spin–orbit coupling, a Hubbard U or long-range dispersion forces. VASP gives the energies, forces and stresses, and our own optimiser moves the atoms and the cell, with the stress corrected for the finite cutoff."}, "values": {"volume_Å3_per_atom": 9.49, "density_g_per_cm3": 3.53, "band_gap_eV": 5.12, "least_direct_gap_eV": 5.16, "magnetic_order": "none"}, "structure": {"cell": {"a": 11.492}, "sites": [["Mg", "24c", 0.125, 0, 0.25], ["Al", "16a", 0, 0, 0], ["Si", "24d", 0.375, 0, 0.25], ["O", "96h", 0.0326, 0.5507, 0.3468]], "relaxed_in": "AM05", "starting_structure": "a measured one from the Crystallography Open Database", "before_relaxation": {"space_group": "Ia-3d", "cell": {"a": 11.454}, "sites": [["Mg", "24c", 0.125, 0, 0.25], ["Al", "16a", 0, 0, 0], ["Si", "24d", 0.375, 0, 0.25], ["O", "96h", 0.0329, 0.5503, 0.3467]]}}, "measured": ["Measured at 300 K: a = 11.454 Å (Pavese et al., American Mineralogist 80, 457, 1995; COD 9001685). The relaxed volume is 1.0% larger. In the measured cell, the relaxed fractional coordinates put every atom within 0.01 Å of its measured place."], "notes_on_the_results": {"notes": ["Relaxed Mg₃Al₂Si₃O₁₂: space group Ia-3d, 80 atoms in the primitive cell, 9.49 Å³ per atom, 3.53 g/cm³", "Neighbours: Mg has 8 O (4 at 2.20 and 4 at 2.34 Å). Al has 6 O at 1.89 Å [AlO₆ octahedron]. Si has 4 O at 1.64 Å [SiO₄ tetrahedron, angles 100 to 115°]. O has 1 Si at 1.64 Å, 1 Al at 1.89 Å (Si–O–Al 130°) and 2 Mg at 2.20 and 2.34 Å. The shortest Mg–Si distance is 2.87 Å, Mg–Al 3.21 Å, Al–Si 3.21 Å, Mg–Mg 3.52 Å and Si–Si 3.52 Å.", "Elemental O couldn't be calculated in AM05, so there is no formation energy.", "Magnetism: no moments survive from a start with parallel spins.", "Band gap (AM05): 5.12 eV, indirect, from H to Γ. The least direct gap is 5.16 eV, at Γ."]}, "run_times": {"this_calculation": ["The learned potential PET-MAD, first guess at the structure, which DFT may not use (80 atoms): 13 s on 4 vCPUs (Intel Xeon).", "VASP, AM05 single point, 2 runs (80 atoms): 3.3 min (2×2×2 k-mesh, spin-polarised, light settings) and 3.7 min (3×3×3 k-mesh) on 32 vCPUs.", "The learned potential PET-OMat, finite-difference Hessian to precondition DFT's relaxation (80 atoms): 14 s on 4 vCPUs (AMD EPYC).", "VASP, AM05 relaxation (80 atoms, 2×2×2 k-mesh, 3 steps): 6.8 min on 32 vCPUs (AMD EPYC).", "VASP, AM05 single point with band energies (80 atoms, 3×3×3 k-mesh, bands at 34 k-points): 17 min on 32 vCPUs (AMD EPYC).", "Together these used 17 vCPU-hours."]}}